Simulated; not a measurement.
{"formula": "W2MoTe4Se2", "space_group": "P3m1", "property": "relaxed structure and formation energy", "method": {"name": "r²SCAN+rVV10", "program": "our DFT code", "known_error": "On layered crystals in our tests, it missed measured formation enthalpies by 0.08 eV per atom and volumes by 1.9% on average. Its competing phases and elements may have used any of our builds. Put on one zero, their energies agreed within 0.13 meV per atom in nine of ten, but about one magnetic run in fifty ended in another state."}, "notes": ["A learned potential took the relaxation's first steps, and DFT finished it. No distortion of lower symmetry was looked for, except any that an order of spins or orbitals brings, so the crystal may be unstable against one.", "The values with spin–orbit coupling rest on a further run, with no atom moved. All the others leave it out. In our tests on six compounds, our DFT code and VASP differed by 0.01 eV per atom on average in the coupling's effect on the formation energy.", "The hull is built from a list of measured and predicted phases of these elements, in the same method. Most of those were relaxed by a learned potential and then loosely by DFT, which in a few left the potential's cell as it was.", "In our tests the cohesive energies of 22 transition metals missed by 0.4 eV per atom on average, and a compound carries its elements' errors in proportion.", "A label such as W1 counts that element's sites, in the structure's order.", "The formation energy is relative to bcc W, bcc Mo, trigonal Te and trigonal Se.", "Its two gaps alone don't show whether spin–orbit coupling has inverted the bands.", "With spin–orbit coupling a gap in r²SCAN+rVV10 is usually too narrow, unless the bands are inverted, so it needn't be nearer the real one than the gap without."], "caution": "Some of these results are doubtful; see the notes after them.", "values": {"formation_energy_eV_per_atom": -0.293, "energy_above_hull_meV_per_atom": 52, "cohesive_energy_eV_per_atom": 4.54, "band_gap_eV": 0.48, "gap_is_direct": true, "least_direct_gap_eV": 0.48, "density_g_per_cm3": 8.48, "volume_Å3_per_atom": 24.62, "magnetic_order": "none", "formation_energy_with_spin_orbit_eV_per_atom": -0.272, "band_gap_with_spin_orbit_eV": 0.23, "least_direct_gap_with_spin_orbit_eV": 0.23, "dimensions_of_bonding": 2, "is_polar": true, "nearest_neighbours_Å": {"W–Se": 2.56, "Mo–Te": 2.7, "W–Te": 2.71}, "neighbours": {"W1": "6 Te at 2.71 Å and 6 W at 3.45 Å [WTe₆ trigonal prism]", "W2": "6 Se (3 at 2.56 and 3 at 2.57 Å) and 6 W at 3.45 Å [WSe₆ trigonal prism]", "Mo": "6 Te at 2.70 Å [MoTe₆ trigonal prism]", "Te1 and Te2": "3 Mo at 2.70 Å", "Te3 and Te4": "3 W at 2.71 Å", "Se1 and Se2": "3 W at 2.56 to 2.57 Å"}, "shortest_distances_of_other_pairs_Å": {"Mo–Mo": 3.45}, "lowest_mixture_of_other_formulas": [{"formula": "MoTe2", "space_group": "P6_3/mmc", "share_of_atoms": 0.333, "formation_energy_eV_per_atom": -0.306, "structure_is_from": "the Materials Project"}, {"formula": "WSe2", "space_group": "P6_3/mmc", "share_of_atoms": 0.333, "formation_energy_eV_per_atom": -0.614, "structure_is_from": "the Materials Project"}, {"formula": "WTe2", "space_group": "Pmn2_1", "share_of_atoms": 0.333, "formation_energy_eV_per_atom": -0.115, "structure_is_from": "the Materials Project"}], "energy_above_that_mixture_meV_per_atom": 52}, "structure": {"cell": {"a": 3.451, "c": 21.482}, "sites": [["W", "1a", 0, 0, 0], ["W", "1a", 0, 0, 0.3481], ["Mo", "1b", "1/3", "2/3", 0.6654], ["Te", "1a", 0, 0, 0.5803], ["Te", "1a", 0, 0, 0.7505], ["Te", "1b", "1/3", "2/3", 0.0854], ["Te", "1b", "1/3", "2/3", 0.9146], ["Se", "1b", "1/3", "2/3", 0.2729], ["Se", "1b", "1/3", "2/3", 0.4233]], "relaxed_in": "r²SCAN+rVV10", "before_relaxation": {"source": "a calculated one from the Alexandria database", "space_group": "P3m1", "cell": {"a": 3.472, "c": 22.841}, "sites": [["W", "1a", 0, 0, 0], ["W", "1a", 0, 0, 0.3493], ["Mo", "1b", "1/3", "2/3", 0.6685], ["Te", "1a", 0, 0, 0.5879], ["Te", "1a", 0, 0, 0.7492], ["Te", "1b", "1/3", "2/3", 0.081], ["Te", "1b", "1/3", "2/3", 0.9189], ["Se", "1b", "1/3", "2/3", 0.278], ["Se", "1b", "1/3", "2/3", 0.4207]]}}, "notes_on_the_results": {"notes": ["With a gap as narrow as this crystal's, r²SCAN+rVV10 can put the wrong valley lowest, as it does in Ge.", "In a separate calculation of its elastic constants at 0 K, a strain lowered the structure's energy, so it came out mechanically unstable. These values are for it undistorted.", "Through its 6 Te, W1 shares edges with 6 W. Through its 6 Se, W2 shares edges with 6 W. Through its 6 Te, Mo shares edges with 6 Mo.", "The strongest bonds, judged by their lengths, form layers, and the shortest contact between those is Te–Se at 3.92 Å.", "No moments survive from a start with parallel spins.", "The band gap is direct, at H. The conduction bands are as low at K, to within 0.01 eV.", "In r²SCAN+rVV10, a gap as narrow as this crystal's is often half the real one, or less."]}, "run_times": {"relaxation_and_ground_state": ["The learned potential PET-MAD, first guess at the structure, which DFT may not use (9 atoms): 8 s on 4 vCPUs (AMD EPYC).", "Our DFT code, r²SCAN+rVV10 single point, 3 runs (9 atoms): from 13 s (49 k-points, spin-polarised) to 20 s (288 k-points) on 4 vCPUs (AMD EPYC), summing to 46 s.", "Our DFT code, r²SCAN+rVV10 relaxation, 3 runs (9 atoms): from 10 s (144 k-points, 2 steps) to 17 s (144 k-points, 6 steps) on 16 vCPUs (AMD EPYC), summing to 37 s.", "Our DFT code, r²SCAN+rVV10 single point with band energies (9 atoms, 144 k-points, bands at 78 k-points): 13 s on 16 vCPUs (AMD EPYC).", "Our DFT code, r²SCAN+rVV10 single point with band energies (9 atoms, 144 k-points, bands at 14 k-points): 16 s on 4 vCPUs (AMD EPYC).", "Our DFT code, r²SCAN+rVV10+SOC single point with band energies, 2 runs (9 atoms, 98 k-points): 17 s (with a search for the band edges over many further k-points) and 20 s (bands at 11 k-points) on 16 vCPUs (AMD EPYC).", "Together these used 28 vCPU-minutes."]}}